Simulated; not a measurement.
{"formula": "BaPt2Zn3", "space_group": "C2/m", "property": "electric field gradients and quadrupole couplings", "method": {"name": "r²SCAN", "program": "dft", "known_error": "These runs use's own PAW data, which differ from the ground state's."}, "notes": ["The gradients are for atoms at rest. Vzz is the tensor's principal value of largest size. A coupling is the size of eQVzz/h, for the isotope's tabulated quadrupole moment Q (Stone, IAEA, INDC(NDS)-0833, 2021). A site's number counts its element's sites in the structure's order.", "Spin–orbit coupling is left out, which can move the gradients at and beside Pt. In our tests it moved some heavy elements' by next to nothing, and Bi's in Bi₂Se₃ by over half."], "caution": "Some of these results are doubtful; see the notes after them.", "values": {"sites": {"Ba": {"Vzz_1e21_V_per_m2": -8.08, "asymmetry": 0.52, "isotope": "137Ba", "quadrupole_coupling_size_MHz": 46.1, "highest_NQR_line_MHz": 24.1}, "Pt1": {"Vzz_1e21_V_per_m2": 14.9, "asymmetry": 0.2, "Vzz_axis": "at 90° to its shortest bond (to Zn)"}, "Pt2": {"Vzz_1e21_V_per_m2": -17.1, "asymmetry": 0.31, "Vzz_axis": "along c (towards a neighbouring Pt)"}, "Zn1": {"Vzz_1e21_V_per_m2": -1.79, "asymmetry": 0.85, "isotope": "67Zn", "quadrupole_coupling_size_MHz": 5.29, "highest_NQR_line_MHz": 1.43}, "Zn2": {"Vzz_1e21_V_per_m2": -3.24, "asymmetry": 0.52, "isotope": "67Zn", "quadrupole_coupling_size_MHz": 9.57, "highest_NQR_line_MHz": 2.74}, "Zn3": {"Vzz_1e21_V_per_m2": 10.2, "asymmetry": 0.03, "isotope": "67Zn", "quadrupole_coupling_size_MHz": 30.2, "highest_NQR_line_MHz": 9.05}}}, "structure": {"cell": {"a": 15.305, "b": 4.36, "c": 8.05, "beta": 113.8}, "sites": [["Ba", "4i", 0.1561, 0, 0.0884], ["Pt", "4i", 0.1664, 0, 0.6239], ["Pt", "4i", 0.4824, 0, 0.8238], ["Zn", "4i", 0.0085, 0, 0.3408], ["Zn", "4i", 0.3162, 0, 0.5505], ["Zn", "4i", 0.4032, 0, 0.3272]], "relaxed_in": "r²SCAN", "starting_structure": "a calculated one from the Alexandria database"}, "ground_state": {"method": "r²SCAN", "program": "dft", "energy_above_hull_meV_per_atom": 37, "magnetic_order": "none"}, "notes_on_the_results": {"notes": ["By Löwdin's projections in the DFT code, Pt1's d orbitals hold 9.37 electrons, and dxy + dx²−y² − (dxz + dyz)/2 − dz² is −0.05, with z along the axis of Vzz; Pt2's d orbitals hold 9.29 electrons, and dxy + dx²−y² − (dxz + dyz)/2 − dz² is +0.04, with z along the axis of Vzz. These counts move charge from anions to cations, so they compare only between sites with like neighbours, and to about 0.03 electron. A positive imbalance makes Vzz more positive, but uneven p orbitals, which aren't counted, often outweigh it.", "The gradient at Pt1 and Pt2 is what is left of large parts that cancel.", "At Ba, Zn1, Zn2 and Zn3, a coarser mesh of k-points may change the gradient by up to a quarter, or by 0.04 × 10²¹ V/m² where it is small.", "We haven't compared a gradient at Pt1 and Pt2 with measurement, so the known error doesn't cover it.", "Where the asymmetry is near 1, Vzz's sign and axis say little.", "The remaining notes are on the crystal's structure and ground state.", "The crystal lies 37 meV per atom above another structure of this formula, one from our own calculations in space group Pnma."]}, "run_times": {"this_property": ["r²SCAN single point with electric field gradients (12 atoms, 864 k-points): 45 s on 16 vCPUs (Intel Xeon).", "r²SCAN single point with electric field gradients on a coarser k-mesh as a check (12 atoms, 432 k-points): 92 s on 4 vCPUs (Intel Xeon).", "r²SCAN single point (12 atoms, 432 k-points): 14 s on 16 vCPUs (AMD EPYC).", "Together these used 22 vCPU-minutes."]}}